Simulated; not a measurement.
{"material": "monolayer HfSe₂ on Co(10-10)", "family": "contacts to monolayer semiconductors", "design": {"channel": "HfSe2", "contact": "Co", "face": "(10-10)"}, "system": "monolayer HfSe₂ on Co(10-10)", "channel": "HfSe₂", "contact": "Co", "contact_structure": "hcp", "contact_face": "(10-10)", "method": "One unstrained sheet on a slab of the contact, relaxed in r²SCAN+rVV10 by our DFT code, with 0.1 eV of Gaussian smearing, from a structure that the learned potential PET-MAD had chosen and relaxed. The free sheet's HSE06 band edges, with spin–orbit shifts from r²SCAN in VASP, are placed by the electrostatic potential at the sheet's innermost atoms. The values are the cells' weighted mean.", "check_against_measurements": {"summary": "Against published spectra of 18 monolayers on clean conductors (such as those of Bruix et al.), hole barriers were 0.20 eV off (root mean square, and 0.64 at worst), and the change from one channel to another 0.13 eV off, while three monolayer transistors' electron barriers (Xing et al. and Liu et al.) were 0.16 to 0.63 eV under the calculated ones. The change from one contact to another is much less sure: in those spectra it was 0.23 eV off, no better than predicting no change (0.20), and in devices, mostly of thicker flakes that were calculated as one sheet, it was 0.34 eV off against 0.42, a gain that rests on one laboratory's series, with only 5 of 14 large calculated changes measured at half their size or more. One more measured contact gave no result, as its relaxation didn't settle. A later comparison, with one spectrum each of MoSSe, WSSe, PtTe₂, phosphorene, arsenene and PbI₂ (such as that of Sakano et al.), was worse: their hole barriers were 0.38 eV off (0.73 for phosphorene), and a change of channel 0.41 eV, against 0.73 for predicting none. Beyond those, only the dichalcogenides of Mo and W, PtSe₂, InSe and GaSe were compared. The other properties, the metallic compounds and most of the other contacts weren't.", "properties": {"electron barrier": {"bar": "missed, with an error of 0.23 eV in a change of contact in spectra, against 0.20 for predicting no change, though it met the bar in devices and, over all the spectra, for a change of channel", "least_change_taken_as_resolved": "0.45 eV"}, "hole barrier": {"bar": "missed, with an error of 0.23 eV in a change of contact in spectra, against 0.20 for predicting no change, though it met the bar in devices and, over all the spectra, for a change of channel", "least_change_taken_as_resolved": "0.45 eV"}}, "failed": {"a barrier's change between two contacts, against spectra": "an error in a change of 0.23 eV, against a bar of 0.40 and 0.20 for predicting no change, though it beat that against devices"}}, "limits": "This is an ideal, clean and static contact to an undoped sheet, unlike a metal that is evaporated straight onto one. The free sheet's edges are moved rigidly, which leaves out the contact's screening of the gap and the mixing of their states. Barriers read from transistors can be far lower. Only pure Fe, Co and Ni have spin, and no charge density wave is looked for, though a contact's free top layer can relax into one. The sheet can shift one thin slab's work function by up to about 0.3 eV.", "caution": "Some of these results are doubtful; see the notes after them.", "definitions": "The electron barrier is the sheet's conduction edge less the Fermi level, and the hole barrier the Fermi level less its valence edge. The spacing is between the two facing planes of atoms. The work of separation parts the two without letting either relax.", "free_sheet": {"structure": "1T", "lattice_A": [3.754, 3.754], "ionisation_energy_eV": 5.908, "electron_affinity_eV": 4.772}, "values": {"electron_barrier_eV": 0.211, "hole_barrier_eV": 0.925, "work_function_of_slab_underside_eV": 4.838, "vacuum_level_change_on_adding_sheet_eV": -0.028, "rigid_work_of_separation_J_per_m2": 1.071, "spacing_between_outer_planes_A": 2.094}, "cells": [{"contact_thickness": "8 planes", "contact_strains": [0.0245, -0.0334], "area_A2": 97.66, "weight": 0.5, "values": {"electron_barrier_eV": 0.213, "hole_barrier_eV": 0.923, "work_function_of_slab_underside_eV": 4.86, "vacuum_level_change_on_adding_sheet_eV": -0.047, "rigid_work_of_separation_J_per_m2": 1.079, "spacing_between_outer_planes_A": 2.083}, "largest_force_eV_per_A": 0.03, "structure_from_learned_potential": {"cell_A": [[-0.0, 6.503, 0.0], [-15.018, 0.0, 0.0], [0.0, 0.0, 25.993]], "symbols": ["Hf", "Se", "Se", "Hf", "Se", "Se", "Hf", "Se", "Se", "Hf", "Se", "Se", "Hf", "Se", "Se", "Hf", "Se", "Se", "Hf", "Se", "Se", "Hf", "Se", "Se", "Co", "Co", "Co", "Co", "Co", "Co", "Co", "Co", "Co", "Co", "Co", "Co", "Co", "Co", "Co", "Co", "Co", "Co", "Co", "Co", "Co", "Co", "Co", "Co", "Co", "Co", "Co", "Co", "Co", "Co", "Co", "Co", "Co", "Co", "Co", "Co", "Co", "Co", "Co", "Co", "Co", "Co", "Co", "Co", "Co", "Co", "Co", "Co", "Co", "Co", "Co", "Co", "Co", "Co", "Co", "Co", "Co", "Co", "Co", "Co", "Co", "Co", "Co", "Co", "Co", "Co", "Co", "Co", "Co", "Co", "Co", "Co", "Co", "Co", "Co", "Co", "Co", "Co", "Co", "Co"], "positions_A": [[-10.51, 5.111, 16.996], [-10.924, 7.388, 18.262], [-8.57, 6.203, 15.46], [-12.618, 8.703, 16.248], [-12.707, 10.645, 17.972], [-10.267, 9.529, 15.25], [-6.976, 5.215, 17.369], [-7.109, 7.323, 18.969], [-5.087, 6.26, 15.798], [-8.788, 8.317, 17.178], [-8.936, 10.528, 18.744], [-6.814, 9.522, 15.849], [-3.28, 5.125, 17.424], [-3.172, 7.298, 18.98], [-1.755, 6.36, 15.425], [-5.175, 8.393, 17.528], [-5.123, 10.618, 18.993], [-3.407, 9.479, 15.895], [0.625, 5.265, 16.045], [0.761, 7.271, 17.906], [2.886, 6.333, 15.224], [-1.474, 8.405, 17.353], [-1.051, 10.711, 18.407], [-0.096, 9.381, 15.195], [-1.513, 4.552, 13.732], [-5.962, 5.197, 13.689], [-3.074, 2.649, 13.659], [-0.02, 0.001, 13.736], [-10.471, 5.819, 13.733], [-7.438, 3.221, 13.662], [-4.556, 0.676, 13.665], [-12.036, 3.84, 13.847], [-8.985, 1.335, 13.774], [-13.544, 1.966, 13.763], [-14.236, 4.256, 13.113], [-3.744, 4.881, 13.053], [-0.785, 2.29, 13.066], [-12.786, 6.187, 13.085], [-8.226, 5.538, 13.124], [-5.254, 2.935, 13.049], [-2.288, 0.338, 13.148], [-9.74, 3.566, 13.081], [-6.762, 0.981, 13.048], [-11.287, 1.63, 13.073], [-0.751, 5.528, 11.692], [-5.256, 6.178, 11.692], [-2.253, 3.577, 11.692], [-14.267, 0.975, 11.692], [-9.762, 0.325, 11.692], [-6.758, 4.227, 11.692], [-3.754, 1.626, 11.692], [-11.263, 4.877, 11.692], [-8.26, 2.276, 11.692], [-12.765, 2.926, 11.692], [-13.516, 5.202, 11.021], [-3.004, 5.853, 11.021], [0.0, 3.252, 11.021], [-12.014, 0.65, 11.021], [-7.509, 6.503, 11.021], [-4.505, 3.902, 11.021], [-1.502, 1.301, 11.021], [-9.011, 4.552, 11.021], [-6.007, 1.951, 11.021], [-10.512, 2.601, 11.021], [0.0, 6.503, 9.616], [-4.505, 0.65, 9.616], [-1.502, 4.552, 9.616], [-13.516, 1.951, 9.616], [-9.011, 1.301, 9.616], [-6.007, 5.202, 9.616], [-3.004, 2.601, 9.616], [-10.512, 5.853, 9.616], [-7.509, 3.252, 9.616], [-12.014, 3.902, 9.616], [-12.765, 6.178, 8.969], [-2.253, 0.325, 8.969], [-14.267, 4.227, 8.969], [-11.263, 1.626, 8.969], [-6.758, 0.975, 8.969], [-3.754, 4.877, 8.969], [-0.751, 2.276, 8.969], [-8.26, 5.528, 8.969], [-5.256, 2.926, 8.969], [-9.762, 3.577, 8.969], [-14.267, 0.975, 7.528], [-3.754, 1.626, 7.528], [-0.751, 5.528, 7.528], [-12.765, 2.926, 7.528], [-8.26, 2.276, 7.528], [-5.256, 6.178, 7.528], [-2.253, 3.577, 7.528], [-9.762, 0.325, 7.528], [-6.758, 4.227, 7.528], [-11.263, 4.877, 7.528], [-12.014, 0.65, 7.0], [-1.502, 1.301, 7.0], [-13.516, 5.202, 7.0], [-10.512, 2.601, 7.0], [-6.007, 1.951, 7.0], [-3.004, 5.853, 7.0], [0.0, 3.252, 7.0], [-7.509, 6.503, 7.0], [-4.505, 3.902, 7.0], [-9.011, 4.552, 7.0]]}, "structure_after_dft": {"cell_A": [[-0.0, 6.503, 0.0], [-15.018, 0.0, 0.0], [0.0, 0.0, 25.993]], "symbols": ["Hf", "Se", "Se", "Hf", "Se", "Se", "Hf", "Se", "Se", "Hf", "Se", "Se", "Hf", "Se", "Se", "Hf", "Se", "Se", "Hf", "Se", "Se", "Hf", "Se", "Se", "Co", "Co", "Co", "Co", "Co", "Co", "Co", "Co", "Co", "Co", "Co", "Co", "Co", "Co", "Co", "Co", "Co", "Co", "Co", "Co", "Co", "Co", "Co", "Co", "Co", "Co", "Co", "Co", "Co", "Co", "Co", "Co", "Co", "Co", "Co", "Co", "Co", "Co", "Co", "Co", "Co", "Co", "Co", "Co", "Co", "Co", "Co", "Co", "Co", "Co", "Co", "Co", "Co", "Co", "Co", "Co", "Co", "Co", "Co", "Co", "Co", "Co", "Co", "Co", "Co", "Co", "Co", "Co", "Co", "Co", "Co", "Co", "Co", "Co", "Co", "Co", "Co", "Co", "Co", "Co"], "positions_A": [[-11.221, 5.36, 17.352], [-11.284, 7.508, 18.95], [-9.212, 6.451, 15.885], [-13.073, 8.641, 17.331], [-13.091, 10.797, 18.876], [-11.088, 9.657, 15.844], [-7.414, 5.353, 17.617], [-7.47, 7.531, 19.125], [-5.519, 6.431, 15.986], [-9.349, 8.604, 17.55], [-9.393, 10.816, 19.02], [-7.367, 9.684, 16.064], [-3.581, 5.352, 17.572], [-3.581, 7.508, 19.101], [-1.878, 6.467, 15.769], [-5.528, 8.589, 17.66], [-5.497, 10.792, 19.12], [-3.722, 9.68, 16.001], [0.099, 5.363, 17.272], [0.146, 7.481, 18.902], [1.943, 6.499, 15.643], [-1.759, 8.6, 17.492], [-1.666, 10.77, 18.987], [-0.007, 9.655, 15.693], [-1.472, 4.53, 13.777], [-6.01, 5.223, 13.766], [-3.054, 2.63, 13.762], [0.012, -0.04, 13.797], [-10.496, 5.85, 13.797], [-7.489, 3.244, 13.74], [-4.546, 0.65, 13.748], [-11.952, 3.872, 13.746], [-9.004, 1.304, 13.77], [-13.538, 1.973, 13.873], [-14.238, 4.232, 13.02], [-3.76, 4.868, 13.018], [-0.747, 2.281, 13.048], [-12.744, 6.202, 13.078], [-8.254, 5.533, 13.035], [-5.27, 2.931, 13.033], [-2.259, 0.326, 13.104], [-9.724, 3.6, 13.026], [-6.771, 0.986, 13.021], [-11.258, 1.649, 13.014], [-0.751, 5.528, 11.672], [-5.256, 6.178, 11.672], [-2.253, 3.577, 11.672], [-14.267, 0.975, 11.672], [-9.762, 0.325, 11.672], [-6.758, 4.227, 11.672], [-3.754, 1.626, 11.672], [-11.263, 4.877, 11.672], [-8.26, 2.276, 11.672], [-12.765, 2.926, 11.672], [-13.516, 5.202, 10.923], [-3.004, 5.853, 10.923], [0.0, 3.252, 10.923], [-12.014, 0.65, 10.923], [-7.509, 6.503, 10.923], [-4.505, 3.902, 10.923], [-1.502, 1.301, 10.923], [-9.011, 4.552, 10.923], [-6.007, 1.951, 10.923], [-10.512, 2.601, 10.923], [0.0, 6.503, 9.498], [-4.505, 0.65, 9.498], [-1.502, 4.552, 9.498], [-13.516, 1.951, 9.498], [-9.011, 1.301, 9.498], [-6.007, 5.202, 9.498], [-3.004, 2.601, 9.498], [-10.512, 5.853, 9.498], [-7.509, 3.252, 9.498], [-12.014, 3.902, 9.498], [-12.765, 6.178, 8.758], [-2.253, 0.325, 8.758], [-14.267, 4.227, 8.758], [-11.263, 1.626, 8.758], [-6.758, 0.975, 8.758], [-3.754, 4.877, 8.758], [-0.751, 2.276, 8.758], [-8.26, 5.528, 8.758], [-5.256, 2.926, 8.758], [-9.762, 3.577, 8.758], [-14.267, 0.975, 7.342], [-3.754, 1.626, 7.342], [-0.751, 5.528, 7.342], [-12.765, 2.926, 7.342], [-8.26, 2.276, 7.342], [-5.256, 6.178, 7.342], [-2.253, 3.577, 7.342], [-9.762, 0.325, 7.342], [-6.758, 4.227, 7.342], [-11.263, 4.877, 7.342], [-12.014, 0.65, 6.694], [-1.502, 1.301, 6.694], [-13.516, 5.202, 6.694], [-10.512, 2.601, 6.694], [-6.007, 1.951, 6.694], [-3.004, 5.853, 6.694], [0.0, 3.252, 6.694], [-7.509, 6.503, 6.694], [-4.505, 3.902, 6.694], [-9.011, 4.552, 6.694]]}}, {"contact_thickness": "10 planes", "contact_strains": [0.0245, -0.0334], "area_A2": 97.66, "weight": 0.5, "values": {"electron_barrier_eV": 0.209, "hole_barrier_eV": 0.927, "work_function_of_slab_underside_eV": 4.816, "vacuum_level_change_on_adding_sheet_eV": -0.009, "rigid_work_of_separation_J_per_m2": 1.063, "spacing_between_outer_planes_A": 2.104}, "largest_force_eV_per_A": 0.016, "structure_from_learned_potential": {"cell_A": [[-0.0, 6.503, 0.0], [-15.018, 0.0, 0.0], [0.0, 0.0, 28.116]], "symbols": ["Hf", "Se", "Se", "Hf", "Se", "Se", "Hf", "Se", "Se", "Hf", "Se", "Se", "Hf", "Se", "Se", "Hf", "Se", "Se", "Hf", "Se", "Se", "Hf", "Se", "Se", "Co", "Co", "Co", "Co", "Co", "Co", "Co", "Co", "Co", "Co", "Co", "Co", "Co", "Co", "Co", "Co", "Co", "Co", "Co", "Co", "Co", "Co", "Co", "Co", "Co", "Co", "Co", "Co", "Co", "Co", "Co", "Co", "Co", "Co", "Co", "Co", "Co", "Co", "Co", "Co", "Co", "Co", "Co", "Co", "Co", "Co", "Co", "Co", "Co", "Co", "Co", "Co", "Co", "Co", "Co", "Co", "Co", "Co", "Co", "Co", "Co", "Co", "Co", "Co", "Co", "Co", "Co", "Co", "Co", "Co", "Co", "Co", "Co", "Co", "Co", "Co", "Co", "Co", "Co", "Co", "Co", "Co", "Co", "Co", "Co", "Co", "Co", "Co", "Co", "Co", "Co", "Co", "Co", "Co", "Co", "Co", "Co", "Co", "Co", "Co"], "positions_A": [[-17.331, 2.328, 18.304], [-17.342, 4.338, 20.037], [-15.005, 3.214, 17.191], [-19.531, 5.479, 19.014], [-18.991, 7.674, 20.333], [-17.699, 6.272, 17.24], [-13.5, 2.268, 19.23], [-13.852, 4.498, 20.558], [-11.511, 3.403, 17.911], [-15.434, 5.52, 18.539], [-15.656, 7.628, 20.112], [-13.233, 6.638, 17.464], [-9.865, 2.288, 19.597], [-9.93, 4.492, 21.101], [-8.082, 3.39, 18.001], [-11.712, 5.574, 19.437], [-11.882, 7.716, 20.999], [-9.785, 6.666, 17.894], [-6.188, 2.159, 19.424], [-5.984, 4.394, 20.879], [-4.732, 3.307, 17.39], [-8.033, 5.535, 19.569], [-7.945, 7.693, 21.116], [-6.455, 6.682, 17.616], [-1.523, 4.589, 16.064], [-6.007, 5.193, 15.822], [-3.064, 2.653, 15.842], [0.015, -0.047, 15.873], [-10.47, 5.837, 15.76], [-7.583, 3.278, 15.76], [-4.497, 0.628, 15.818], [-11.95, 3.866, 15.737], [-9.051, 1.3, 15.752], [-13.474, 1.947, 15.851], [-14.26, 4.228, 15.144], [-3.735, 4.883, 15.106], [-0.793, 2.27, 15.183], [-12.738, 6.163, 15.187], [-8.252, 5.525, 15.127], [-5.306, 2.934, 15.173], [-2.228, 0.358, 15.127], [-9.757, 3.578, 15.122], [-6.769, 0.964, 15.211], [-11.261, 1.626, 15.12], [-0.751, 5.528, 13.785], [-5.256, 6.178, 13.785], [-2.253, 3.577, 13.785], [-14.267, 0.975, 13.785], [-9.762, 0.325, 13.785], [-6.758, 4.227, 13.785], [-3.754, 1.626, 13.785], [-11.263, 4.877, 13.785], [-8.26, 2.276, 13.785], [-12.765, 2.926, 13.785], [-13.516, 5.202, 13.096], [-3.004, 5.853, 13.096], [0.0, 3.252, 13.096], [-12.014, 0.65, 13.096], [-7.509, 6.503, 13.096], [-4.505, 3.902, 13.096], [-1.502, 1.301, 13.096], [-9.011, 4.552, 13.096], [-6.007, 1.951, 13.096], [-10.512, 2.601, 13.096], [0.0, 6.503, 11.696], [-4.505, 0.65, 11.696], [-1.502, 4.552, 11.696], [-13.516, 1.951, 11.696], [-9.011, 1.301, 11.696], [-6.007, 5.202, 11.696], [-3.004, 2.601, 11.696], [-10.512, 5.853, 11.696], [-7.509, 3.252, 11.696], [-12.014, 3.902, 11.696], [-12.765, 6.178, 11.026], [-2.253, 0.325, 11.026], [-14.267, 4.227, 11.026], [-11.263, 1.626, 11.026], [-6.758, 0.975, 11.026], [-3.754, 4.877, 11.026], [-0.751, 2.276, 11.026], [-8.26, 5.528, 11.026], [-5.256, 2.926, 11.026], [-9.762, 3.577, 11.026], [-14.267, 0.975, 9.621], [-3.754, 1.626, 9.621], [-0.751, 5.528, 9.621], [-12.765, 2.926, 9.621], [-8.26, 2.276, 9.621], [-5.256, 6.178, 9.621], [-2.253, 3.577, 9.621], [-9.762, 0.325, 9.621], [-6.758, 4.227, 9.621], [-11.263, 4.877, 9.621], [-12.014, 0.65, 8.963], [-1.502, 1.301, 8.963], [-13.516, 5.202, 8.963], [-10.512, 2.601, 8.963], [-6.007, 1.951, 8.963], [-3.004, 5.853, 8.963], [0.0, 3.252, 8.963], [-7.509, 6.503, 8.963], [-4.505, 3.902, 8.963], [-9.011, 4.552, 8.963], [-13.516, 1.951, 7.533], [-3.004, 2.601, 7.533], [0.0, 6.503, 7.533], [-12.014, 3.902, 7.533], [-7.509, 3.252, 7.533], [-4.505, 0.65, 7.533], [-1.502, 4.552, 7.533], [-9.011, 1.301, 7.533], [-6.007, 5.202, 7.533], [-10.512, 5.853, 7.533], [-11.263, 1.626, 7.0], [-0.751, 2.276, 7.0], [-12.765, 6.178, 7.0], [-9.762, 3.577, 7.0], [-5.256, 2.926, 7.0], [-2.253, 0.325, 7.0], [-14.267, 4.227, 7.0], [-6.758, 0.975, 7.0], [-3.754, 4.877, 7.0], [-8.26, 5.528, 7.0]]}, "structure_after_dft": {"cell_A": [[-0.0, 6.503, 0.0], [-15.018, 0.0, 0.0], [0.0, 0.0, 28.116]], "symbols": ["Hf", "Se", "Se", "Hf", "Se", "Se", "Hf", "Se", "Se", "Hf", "Se", "Se", "Hf", "Se", "Se", "Hf", "Se", "Se", "Hf", "Se", "Se", "Hf", "Se", "Se", "Co", "Co", "Co", "Co", "Co", "Co", "Co", "Co", "Co", "Co", "Co", "Co", "Co", "Co", "Co", "Co", "Co", "Co", "Co", "Co", "Co", "Co", "Co", "Co", "Co", "Co", "Co", "Co", "Co", "Co", "Co", "Co", "Co", "Co", "Co", "Co", "Co", "Co", "Co", "Co", "Co", "Co", "Co", "Co", "Co", "Co", "Co", "Co", "Co", "Co", "Co", "Co", "Co", "Co", "Co", "Co", "Co", "Co", "Co", "Co", "Co", "Co", "Co", "Co", "Co", "Co", "Co", "Co", "Co", "Co", "Co", "Co", "Co", "Co", "Co", "Co", "Co", "Co", "Co", "Co", "Co", "Co", "Co", "Co", "Co", "Co", "Co", "Co", "Co", "Co", "Co", "Co", "Co", "Co", "Co", "Co", "Co", "Co", "Co", "Co"], "positions_A": [[-17.312, 2.374, 19.553], [-17.253, 4.542, 21.07], [-15.438, 3.392, 17.88], [-19.132, 5.614, 19.576], [-19.108, 7.753, 21.154], [-17.381, 6.747, 17.833], [-13.607, 2.382, 19.594], [-13.641, 4.568, 21.09], [-11.611, 3.425, 18.124], [-15.456, 5.616, 19.415], [-15.467, 7.742, 21.062], [-13.499, 6.74, 17.911], [-9.822, 2.355, 19.774], [-9.83, 4.565, 21.233], [-7.928, 3.44, 18.193], [-11.711, 5.619, 19.643], [-11.771, 7.783, 21.192], [-9.73, 6.707, 18.109], [-6.004, 2.349, 19.719], [-5.948, 4.526, 21.212], [-4.242, 3.437, 17.983], [-7.871, 5.606, 19.774], [-7.892, 7.784, 21.267], [-6.08, 6.7, 18.038], [-1.45, 4.53, 15.909], [-6.027, 5.212, 15.9], [-3.054, 2.622, 15.932], [0.01, -0.023, 15.92], [-10.498, 5.858, 15.9], [-7.547, 3.271, 15.877], [-4.518, 0.615, 15.898], [-11.972, 3.876, 15.863], [-9.038, 1.303, 15.896], [-13.522, 1.971, 15.95], [-14.226, 4.248, 15.145], [-3.751, 4.856, 15.153], [-0.748, 2.298, 15.164], [-12.75, 6.19, 15.191], [-8.272, 5.521, 15.151], [-5.284, 2.912, 15.183], [-2.248, 0.333, 15.227], [-9.756, 3.583, 15.158], [-6.78, 0.972, 15.18], [-11.27, 1.634, 15.146], [-0.751, 5.528, 13.803], [-5.256, 6.178, 13.803], [-2.253, 3.577, 13.803], [-14.267, 0.975, 13.803], [-9.762, 0.325, 13.803], [-6.758, 4.227, 13.803], [-3.754, 1.626, 13.803], [-11.263, 4.877, 13.803], [-8.26, 2.276, 13.803], [-12.765, 2.926, 13.803], [-13.516, 5.202, 13.044], [-3.004, 5.853, 13.044], [0.0, 3.252, 13.044], [-12.014, 0.65, 13.044], [-7.509, 6.503, 13.044], [-4.505, 3.902, 13.044], [-1.502, 1.301, 13.044], [-9.011, 4.552, 13.044], [-6.007, 1.951, 13.044], [-10.512, 2.601, 13.044], [0.0, 6.503, 11.634], [-4.505, 0.65, 11.634], [-1.502, 4.552, 11.634], [-13.516, 1.951, 11.634], [-9.011, 1.301, 11.634], [-6.007, 5.202, 11.634], [-3.004, 2.601, 11.634], [-10.512, 5.853, 11.634], [-7.509, 3.252, 11.634], [-12.014, 3.902, 11.634], [-12.765, 6.178, 10.892], [-2.253, 0.325, 10.892], [-14.267, 4.227, 10.892], [-11.263, 1.626, 10.892], [-6.758, 0.975, 10.892], [-3.754, 4.877, 10.892], [-0.751, 2.276, 10.892], [-8.26, 5.528, 10.892], [-5.256, 2.926, 10.892], [-9.762, 3.577, 10.892], [-14.267, 0.975, 9.474], [-3.754, 1.626, 9.474], [-0.751, 5.528, 9.474], [-12.765, 2.926, 9.474], [-8.26, 2.276, 9.474], [-5.256, 6.178, 9.474], [-2.253, 3.577, 9.474], [-9.762, 0.325, 9.474], [-6.758, 4.227, 9.474], [-11.263, 4.877, 9.474], [-12.014, 0.65, 8.732], [-1.502, 1.301, 8.732], [-13.516, 5.202, 8.732], [-10.512, 2.601, 8.732], [-6.007, 1.951, 8.732], [-3.004, 5.853, 8.732], [0.0, 3.252, 8.732], [-7.509, 6.503, 8.732], [-4.505, 3.902, 8.732], [-9.011, 4.552, 8.732], [-13.516, 1.951, 7.319], [-3.004, 2.601, 7.319], [0.0, 6.503, 7.319], [-12.014, 3.902, 7.319], [-7.509, 3.252, 7.319], [-4.505, 0.65, 7.319], [-1.502, 4.552, 7.319], [-9.011, 1.301, 7.319], [-6.007, 5.202, 7.319], [-10.512, 5.853, 7.319], [-11.263, 1.626, 6.668], [-0.751, 2.276, 6.668], [-12.765, 6.178, 6.668], [-9.762, 3.577, 6.668], [-5.256, 2.926, 6.668], [-2.253, 0.325, 6.668], [-14.267, 4.227, 6.668], [-6.758, 0.975, 6.668], [-3.754, 4.877, 6.668], [-8.26, 5.528, 6.668]]}}], "notes_on_the_results": {"notes": ["in the slab's own method the sheet's conduction edge lies at +0.04 eV from the Fermi level, so with 0.1 eV of smearing electrons enter that band and hold the Fermi level there; the electron barrier uses HSE06's edge with its spin–orbit shift, which lies at +0.17 eV from that one", "the sheet is chemically bound, by over 1 J/m², so mixed states may lie in its gap, and the barriers only say where the free sheet's edges would lie"]}, "run_times": ["starting structure from the learned potential PET-MAD, 2 runs (104 to 124 atoms): 125 to 128 s each on 16 vCPUs (AMD EPYC).", "r²SCAN+rVV10 relaxation in our DFT code, 6 runs (104 to 124 atoms): 4,066 to 6,100 s each on 60 vCPUs (AMD EPYC, Intel Xeon).", "r²SCAN+rVV10 single point in our DFT code, 2 runs (104 to 124 atoms): 2,828 to 7,377 s each on 60 vCPUs (AMD EPYC, Intel Xeon).", "r²SCAN+rVV10 single points on the whole and its two parts in our DFT code, 2 runs (104 to 124 atoms): 1,677 to 2,393 s each on 60 vCPUs (AMD EPYC, Intel Xeon)."]}